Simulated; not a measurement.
{"formula": "Ti3MnGa2C2", "space_group": "P3m1", "property": "magnetic moments under pressure", "method": {"name": "r²SCAN, from cells of slightly less and more volume with the shape and atoms relaxed, at 0 K", "program": "dft", "known_error": "In our tests of r²SCAN on three strongly magnetic metals, the net moment's fall with pressure was within 12% of the measured one in two of them, but three times too small in YFe₂, and in 29 crystals whose d ln m/d ln V was 1 or more, another meta-GGA found no magnetic order in half, and typically differed by a factor of two in the rest."}, "notes": ["The remaining notes are on the crystal's structure and ground state.", "r²SCAN can give a metal moments that are too large, or that the real one lacks, and can choose the wrong order."], "caution": "The crystal's structure or ground state is in some doubt; see the notes after the results.", "values": {"log_moment_slope_with_log_volume": 3.27, "hydrostatic_bulk_modulus_GPa": 125}, "structure": {"cell": {"a": 3.037, "c": 13.037}, "sites": [["Ti", "1a", 0, 0, 0], ["Ti", "1a", 0, 0, 0.3346], ["Ti", "1b", "1/3", "2/3", 0.5114], ["Mn", "1b", "1/3", "2/3", 0.8352], ["Ga", "1a", 0, 0, 0.6781], ["Ga", "1b", "1/3", "2/3", 0.1668], ["C", "1c", "2/3", "1/3", 0.4229], ["C", "1c", "2/3", "1/3", 0.9091]], "relaxed_in": "r²SCAN", "starting_structure": "a calculated one from the Open Quantum Materials Database"}, "ground_state": {"method": "r²SCAN", "program": "dft", "energy_above_hull_meV_per_atom": 101, "magnetic_order": "antiferromagnetic", "kind_of_order_is_decided_in_this_method": false}, "notes_on_the_results": {"notes": ["With 2% less and more volume (steps of 0.02 in ln V), and the shape and atoms relaxed, in the same magnetic order, the pressure changes by +2.73 and −2.28 GPa, which is a bulk modulus of 125 GPa. Each 1% of volume changes a by 0.35% and c by 0.30%.", "The integral of the spin density's size, which is 0.40 μB per atom, changes by −5.74% when squeezed and by +7.35% when stretched, so d ln m/d ln V is 3.27.", "The remaining notes are on the crystal's structure and ground state.", "The magnetic order is undecided, since the lowest states are too close to rank with confidence."]}, "run_times": {"this_property": ["r²SCAN relaxation in a fixed cell, 7 runs (16 atoms, 512 k-points, spin-polarised): from 29 s (4 steps) to 73 s (5 steps) on 16 vCPUs, summing to 5.2 min."]}}